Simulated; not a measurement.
{"formula": "HgCr2S4", "space_group": "Fd-3m", "property": "a magnetic insulator's quasiparticle gap, and each spin's band edges", "method": {"name": "spin-polarised G₀W₀, starting from the crystal as relaxed in r²SCAN", "program": "VASP 6.6.1; our DFT code", "settings": {"start": "HSE06"}, "as_run": ["G₀W₀ from HSE06, by VASP, on its structure and magnetic order from r²SCAN, with the screening's full dependence on frequency and without spin–orbit coupling or phonons.", "The shifts are those of like states in self-consistent r²SCAN+U, at the edges' k-points and others near them in energy. That run has a U of 4 eV, starts from the collinear filling of the d orbitals, and tries no other."], "by_quantity": ["band gap, least direct gap: G₀W₀ from HSE06", "band gap: G₀W₀ from HSE06 with spin–orbit coupling"], "spin_orbit_shift_from": {"band gap": "r²SCAN+U"}, "in_general": "One step of many-body perturbation theory corrects each spin's band edges, in the ground state's magnetic order. Multiplets and phonons are left out, as is spin–orbit coupling unless named. Against 15 magnets' measured, mostly optical gaps, G₀W₀ from r²SCAN missed by 0.35 eV on average. From HSE06 it was near for Mn²⁺, and otherwise 0.8–1.8 eV too wide. In one more, nearly gapless in r²SCAN, both were far too narrow. VASP calculates every self-energy. Our own scripts extrapolate its results in mesh and basis, carry the basis's effect from state to state by a fit, interpolate between k-points, and add spin–orbit shifts from r²SCAN+U, or else PBEsol+U.", "caveats": ["In tests on several magnets, a second GW code with other pseudopotentials gave gaps up to 0.6 eV wider or narrower, which the stated numerical error doesn't cover."]}, "structure": {"origin_choice": 2, "cell": {"a": 10.295}, "sites": [["Hg", "8a", 0.125, 0.125, 0.125], ["Cr", "16d", 0.5, 0.5, 0.5], ["S", "32e", 0.2658, 0.2658, 0.2658]], "relaxed_in": "r²SCAN", "starting_structure": "a calculated one from the Materials Project"}, "values": {"band_gap_by_G₀W₀_from_HSE06_in_eV": 1.44, "least_direct_gap_within_one_spin_by_G₀W₀_from_HSE06_in_eV": 1.57, "splitting_of_the_conduction_edge_between_the_spins_by_G₀W₀_from_HSE06_in_eV": 0.96, "splitting_of_the_valence_edge_between_the_spins_by_G₀W₀_from_HSE06_in_eV": 0.13, "edges_in_opposite_spins_by_G₀W₀_from_HSE06": true, "band_gap_of_the_HSE06_run_from_which_G₀W₀_starts_in_eV": 1.01, "margin_from_the_conduction_edge_up_to_the_lowest_empty_d_level_by_G₀W₀_from_HSE06_in_eV": 0.95, "band_gap_by_G₀W₀_from_HSE06_with_spin–orbit_coupling_in_eV": 1.41, "splitting_of_the_conduction_edge_between_the_spins_by_G₀W₀_from_HSE06_with_spin–orbit_coupling_in_eV": 0.96, "margin_from_the_conduction_edge_up_to_the_lowest_empty_d_level_by_G₀W₀_from_HSE06_with_spin–orbit_coupling_in_eV": 0.95}, "notes_on_the_results": {"notes": ["G₀W₀ from HSE06, by VASP, on its structure and magnetic order from r²SCAN, with the screening's full dependence on frequency and without spin–orbit coupling or phonons.", "Band gap by G₀W₀: 1.44 eV, from the top of the valence bands at Γ in the majority spin to the bottom of the conduction bands at Γ in the other. The least direct gap within one spin is 1.57 eV, at Γ.", "The valence top of the majority spin lies 0.13 eV above the other spin's, and the conduction bottom of the minority spin lies 0.96 eV below the other spin's. In r²SCAN the two bottoms lie 0.95 eV apart, and in HSE06 they lie 0.93 eV apart.", "By their charge within the atoms' spheres, the states at the top are 56% S p, and those at the bottom 22% Hg s and 21% Cr d. Those at the other spin's bottom are 57% Cr d. At the k-points that were calculated, the lowest empty level with 35% or more of its charge in d orbitals lies 0.95 eV above the bottom. It has 60% in them, with most on Cr. In HSE06 that margin is 0.93 eV. In these runs HSE06's own gap is 1.01 eV. The electrons' permittivity ε∞, in the RPA on HSE06's orbitals, is 7.3 on the finest mesh, and 10.8 on the one before. The quasiparticles' weights Z are 0.78 at the top and 0.79 at the bottom.", "Convergence: meshes of 4 and 32 k-points, with the screening and the empty bands cut off at 100 eV, put the two edge states 1.32 eV apart. Extrapolating the mesh changes that by +0.01 eV, and extrapolating the basis by +0.12 eV. These steps are numerical, and only their sum is G₀W₀'s gap. The basis's effect was found by G₀W₀ from r²SCAN+U on a coarse mesh, with cutoffs of up to 320 eV, and carried to these states by a fit on their orbitals. The gap's numerical error is about ±0.12 eV, mostly from the basis. The error of the conduction bottoms' distance is about ±0.12 eV.", "With spin–orbit coupling and the spins along c, the gap is 1.41 eV, the two spins' conduction bottoms lie 0.96 eV apart and the lowest empty d level lies 0.95 eV above the bottom. The shifts are those of like states in self-consistent r²SCAN+U, at the edges' k-points and others near them in energy. That run has a U of 4 eV, starts from the collinear filling of the d orbitals, and tries no other."], "on_the_method": {"caveats": ["The gap's numerical error is about ±0.12 eV, mostly from the basis.", "The error of the conduction bottoms' distance is about ±0.12 eV."], "uncertainty_of_the_calculation": {"band gap": "0.12 eV"}}}, "run_times": {"this_calculation": ["Our DFT code, r²SCAN single point with band energies (14 atoms, 6×6×6 k-mesh, bands at 1 k-point, spin-polarised): 10 s on 4 vCPUs (AMD EPYC)."]}}